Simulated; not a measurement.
{"formula": "RbKH2Cl4", "space_group": "I422", "property": "Bader charges", "method": {"name": "r²SCAN, with Bader's analysis of the density", "program": "our DFT code", "known_error": "In our tests on over 100 crystals, our DFT code's and VASP's mean charges of an element differed by 0.01 e in the median, and by about 0.3 e at most, in perchlorates, where our DFT code's match a calculation with all the electrons."}, "notes": ["A Bader charge is not an oxidation state: in a salt it's usually smaller, and in an alloy it also counts how the atoms share the space.", "Our own script averages the atoms' charges, and gives any maximum of the density on a bond between two like atoms of a non-metal or metalloid to those atoms.", "The remaining notes are on the crystal's structure and ground state.", "The gap of a halide in r²SCAN is typically 25 to 35% too narrow, by our tests."], "values": {"mean_charges_e": {"Rb": 0.87, "K": 0.88, "H": 0.42, "Cl": -0.65}, "mean_basin_volumes_Å3": {"Rb": 27.3, "K": 22.6, "H": 2.8, "Cl": 35.9}}, "structure": {"cell": {"a": 7.017, "c": 8.114}, "sites": [["Rb", "2a", 0, 0, 0], ["K", "2b", 0, 0, 0.5], ["H", "4d", 0, 0.5, 0.25], ["Cl", "8j", 0.1568, 0.6568, 0.25]], "relaxed_in": "r²SCAN", "starting_structure": "a calculated one from the Open Quantum Materials Database"}, "ground_state": {"method": "r²SCAN", "program": "our DFT code", "energy_above_hull_meV_per_atom": 4, "magnetic_order": "none"}, "run_times": {"this_property": ["Our DFT code, r²SCAN single point with Bader charges (8 atoms, 192 k-points): 12 s on 4 vCPUs (Intel Xeon)."]}}